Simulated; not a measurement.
{"formula": "InS", "space_group": "R-3m", "property": "refractive index and optical absorption", "method": {"name": "r²SCAN by independent particles, moved to HSE06's gap, without excitons, local fields, phonons or spin–orbit coupling", "program": "dft", "known_error": "In our tests on 54 crystals with direct gaps over 1.2 eV, it missed the refractive index measured below the gap by 3% on average, while Abbe numbers were about a quarter too high, and absorption near the edge was often only half the measured."}, "notes": ["Coordinates of k are in the reciprocal axes of the conventional cell."], "caution": "Some of these results are doubtful; see the notes after them.", "structure": {"cell": {"a": 3.853, "c": 22.187}, "sites": [["In", "3a", 0, 0, 0], ["In", "3b", 0, 0, 0.5], ["S", "6c", 0, 0, 0.2322]], "relaxed_in": "r²SCAN", "starting_structure": "a calculated one from the Alexandria database"}, "values": {"refractive_index_at_long_wavelengths": 3.25, "electronic_permittivity": 10.6, "refractive_index_at_589_nm": 3.97, "refractive_index_at_589_nm_by_polarisation": {"across c": 3.84, "along c": 4.39}, "birefringence_at_long_wavelengths": 0.479, "birefringence_at_589_nm": 0.552, "abbe_number": null, "onset_of_direct_absorption_at_1_per_μm_eV": 1.49, "onset_above_band_gap_eV": 0.79, "onset_of_direct_absorption_at_10_per_μm_eV": 1.91, "direct_absorption_at_589_nm_per_μm": 22, "efficiency_of_an_ideal_solar_cell_0.5_μm_thick_by_direct_absorption_percent": 10.6}, "ground_state": {"method": "r²SCAN", "program": "dft", "energy_above_hull_meV_per_atom": 107, "magnetic_order": "none"}, "notes_on_the_results": {"notes": ["Every transition is moved up by 0.25 eV, which makes the least direct gap 1.38 eV, as in HSE06. The band gap in HSE06 is 0.70 eV, and without phonons nothing is absorbed between the two.", "The transition across r²SCAN's least direct gap, at the zone-boundary point k = (0, 0, 1.5), is allowed: its Kane energy 2|p|²/m is 4.04 eV, as a mean over polarisations (0.00 across c and 12 along c).", "Some polarisation reaches 1 per μm at 1.40 eV, and at 1.95 eV all of them do, a spread of 0.55 eV. By axis, it is first reached at 1.95 eV across c and 1.40 eV along c.", "Up to 8 eV, the mean ε₂, smoothed by 0.1 eV, has peaks of 12 at 2.8 eV, 12 at 3.6 eV and 13 at 4.7 eV.", "Light of 589 nm lies above the direct gap, so the index there is the real part of a complex one, which we haven't tested and which can change fast with the wavelength. The mean index rises by 0.0635 from 656 to 486 nm, for an Abbe number of 46.4, which doesn't count, since the crystal absorbs at or near those wavelengths.", "Sunlight (AM1.5G) offers 60.7 mA/cm² above the band gap of 0.70 eV, of which a film 500 nm thick on a mirror, with no reflection at its front, absorbs 28.5 by direct transitions. With only the radiative loss of a perfect absorber with that gap, a film's efficiency would be 10.6%. With so indirect a gap a real film also absorbs with a phonon's help, as silicon does, and could be far more efficient.", "The onsets share the error of HSE06's gap. In our tests on 27 semiconductors to which it gave under 1 eV, HSE06 missed the measured gap by 0.2 eV on average.", "The remaining notes are on the crystal's structure and ground state.", "The crystal lies 107 meV per atom above another structure of this formula, one built by analogy with a form of InSe, in space group P6_3/mmc.", "Another structure of this formula, a measured one (COD 1540925) in space group Pnnm, lies 102 meV per atom below the crystal.", "In r²SCAN, a gap as narrow as this crystal's is often half the real one, or less."]}, "run_times": {"this_property": ["HSE06 single point with band energies (4 atoms, 196 k-points, bands at 4 k-points): 16 s on 16 vCPUs (Intel Xeon).", "r²SCAN single point with independent-particle optics (4 atoms, 432 k-points, 38 bands, k·p interpolation between the k-points): 18 s on 4 vCPUs (Intel Xeon).", "r²SCAN single point with independent-particle optics (4 atoms, 432 k-points, 1 k-point for the optics, 7 empty bands): 7 s on 4 vCPUs (Intel Xeon).", "Together these used 5.9 vCPU-minutes."]}}